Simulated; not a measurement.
{"formula": "RbCrSnO4", "space_group": "Pm", "property": "electric field gradients and quadrupole couplings", "method": {"name": "r²SCAN+U (U = 1 eV on Cr)", "program": "dft", "known_error": "In our tests on 74 crystals, none a known magnet or with a U, 83 quadrupole couplings lay typically 10% from the measured ones, but small ones can be far off, and in four salts with nearly degenerate d orbitals Fe's Mössbauer splittings were mostly 1.6 to 3 times too large."}, "notes": ["The gradients are for atoms at rest. Vzz is the tensor's principal value of largest size. A coupling is the size of eQVzz/h, for the isotope's tabulated quadrupole moment Q (Stone, IAEA, INDC(NDS)-0833, 2021). A site's number counts its element's sites in the structure's order.", "Spin–orbit coupling is left out, which can move the gradients at and beside Sn. In our tests it moved some heavy elements' by next to nothing, and Bi's in Bi₂Se₃ by over half.", "The gradients are those of the magnetic state, whose order, uneven filling of the orbitals or slight distortion can give a site a gradient or an asymmetry that the structure's symmetry forbids. Where it makes a site's atoms differ, the largest is given. An NQR line leaves out the hyperfine field of that order, which would split it.", "The remaining notes are on the crystal's structure and ground state.", "In our tests on oxides, the gap in r²SCAN with a U missed measured ones by 0.5 eV on average, and was about as often too wide as too narrow.", "r²SCAN+U can choose the wrong magnetic order, or give one to a crystal that really has none."], "structure": {"cell": {"a": 5.263, "b": 3.136, "c": 6.828, "beta": 104.09}, "sites": [["Rb", "1a", 0, 0, 0], ["Cr", "1a", 0.1417, 0, 0.507], ["Sn", "1b", 0.6367, 0.5, 0.4932], ["O", "1a", 0.5216, 0, 0.6562], ["O", "1a", 0.7659, 0, 0.3404], ["O", "1b", 0.0254, 0.5, 0.6542], ["O", "1b", 0.2458, 0.5, 0.3501]], "relaxed_in": "r²SCAN+U (U = 1 eV on Cr)", "starting_structure": "a calculated one, made by putting other elements into a structure from the Materials Project or the Crystallography Open Database and relaxing it with the learned potential PET-OMat"}, "values": {"sites": {"Rb": {"Vzz_1e21_V_per_m2": -11.1, "asymmetry": 0.35, "Vzz_axis": "at 35° to its shortest bond (to O)", "isotope": "87Rb", "quadrupole_coupling_size_MHz": 36.0, "highest_NQR_line_MHz": 18.3}, "Cr": {"Vzz_1e21_V_per_m2": 1.83, "asymmetry": 0.31, "isotope": "53Cr", "quadrupole_coupling_size_MHz": 6.62, "highest_NQR_line_MHz": 3.37}, "Sn": {"Vzz_1e21_V_per_m2": 9.74, "asymmetry": 0.41}, "O1": {"Vzz_1e21_V_per_m2": -3.6, "asymmetry": 0.64, "isotope": "17O", "quadrupole_coupling_size_MHz": 2.23, "highest_NQR_line_MHz": 0.627}, "O2": {"Vzz_1e21_V_per_m2": -3.86, "asymmetry": 0.69, "isotope": "17O", "quadrupole_coupling_size_MHz": 2.39, "highest_NQR_line_MHz": 0.665}, "O3": {"Vzz_1e21_V_per_m2": -4.01, "asymmetry": 0.45, "isotope": "17O", "quadrupole_coupling_size_MHz": 2.48, "highest_NQR_line_MHz": 0.718}, "O4": {"Vzz_1e21_V_per_m2": -3.87, "asymmetry": 0.58, "isotope": "17O", "quadrupole_coupling_size_MHz": 2.4, "highest_NQR_line_MHz": 0.68}}}, "ground_state": {"method": "r²SCAN+U", "program": "dft", "energy_above_hull_meV_per_atom": 4, "magnetic_order": "antiferromagnetic"}, "run_times": {"this_property": ["r²SCAN+U single point with electric field gradients (14 atoms, 168 k-points, spin-polarised): 19 s on 16 vCPUs (Intel Xeon)."]}}